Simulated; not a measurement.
{"formula": "K3Eu(BO3)2", "space_group": "Pnnm", "property": "effective masses", "method": {"name": "r²SCAN without spin–orbit coupling or phonons, as the bare bands' conductivity masses, averaged over each edge's carriers at 300 K", "program": "The DFT code and BoltzTraP2 26.3.1"}, "notes": ["A carrier's mass is the harmonic mean over directions.", "The distance to the next band is the least at one k-point, among the states within 0.1 eV of the edge.", "A density-of-states mass is that of one band with both spins which would hold as many carriers.", "Spin–orbit coupling on its heavy atoms can change the masses markedly.", "The moments are held in their order, which a real crystal may have lost at 300 K. Another order, even of nearly the same energy, can halve or double a heavy mass.", "The remaining notes are on the crystal's structure and ground state.", "r²SCAN puts Eu's filled 4f levels too high, which narrows the gap of a compound of divalent Eu or closes it, and its volume can be 5% too small. It also binds trivalent Eu too weakly, by about 0.6 eV for each Eu atom beyond its usual error, in our test against measurement.", "Beside the open 4f shell of trivalent Ce, Eu or Yb, the gap in r²SCAN usually opens at the 4f levels, and was 4 to 8 times too narrow in our tests on five oxides.", "r²SCAN can choose the wrong magnetic order, or give one to a crystal that really has none."], "caution": "Some of these results are doubtful; see the notes after them.", "values": {"electron_mass_mₑ": 9.0, "electron_masses_by_direction_mₑ": {"along b": 7.8, "along c": 7.9, "along a": 13}, "electron_density_of_states_mass_mₑ": 4.6, "effective_density_of_conduction_states_at_300_K_per_cm3": 2.5e+20, "conduction_bottom_at": "Γ", "distance_to_the_next_conduction_band_of_its_spin_eV": 0.0, "distance_to_the_conduction_bottom_of_the_other_spin_eV": 3.29, "hole_mass_mₑ": 2.2, "hole_masses_by_direction_mₑ": {"along c": 1.4, "along b": 1.5, "along a": 30}, "hole_density_of_states_mass_mₑ": 2.2, "effective_density_of_valence_states_at_300_K_per_cm3": 8e+19, "valence_top_at": "Γ", "distance_to_the_next_valence_band_of_its_spin_eV": 0.0, "distance_to_the_valence_top_of_the_other_spin_eV": 0.17}, "structure": {"cell": {"a": 6.854, "b": 9.497, "c": 5.596}, "sites": [["K", "2a", 0, 0, 0], ["K", "4g", 0.2298, 0.3317, 0], ["Eu", "2d", 0, 0.5, 0.5], ["B", "4g", 0.2375, 0.6656, 0], ["O", "4g", 0.2996, 0.804, 0], ["O", "8h", 0.2052, 0.5967, 0.2142]], "relaxed_in": "r²SCAN", "starting_structure": "a guess, made by putting other elements into another crystal's structure, and relaxing or resizing it with learned potentials"}, "ground_state": {"method": "r²SCAN", "program": "dft", "energy_above_hull_meV_per_atom": 0, "magnetic_order": "ferromagnetic"}, "notes_on_the_results": {"notes": ["The gap of these bands, 0.35 eV, is well under HSE06's, 2.84, so their edges may be other states than the real ones, or have other shapes.", "The remaining notes are on the crystal's structure and ground state.", "Its Eu has a moment of about 6 μB, which marks it as trivalent, or nearly so. The real trivalent ion has no moment in its ground state, since its orbital moment, which is left out here, cancels its spin. r²SCAN also puts its one empty majority-spin 4f level at or just above the Fermi level, which closes any real gap or makes it far too narrow."], "on_the_method": {"known_error": "We have no test on magnets or on bands as narrow as its electrons', whose masses depend strongly on the functional, and whose real carriers often hop as small polarons."}}, "run_times": {"this_property": ["r²SCAN single point with band energies, 5 runs (24 atoms, 144 k-points, spin-polarised): from 35 s (bands at 107 k-points) to 97 s (bands at 320 k-points) on 16 vCPUs, summing to 4.9 min.", "BoltzTraP2, band interpolation and Boltzmann transport (24 atoms, 10 bands, 259 irreducible k-points): 6 s on 4 vCPUs (AMD EPYC).", "Together these used 79 vCPU-minutes."]}}